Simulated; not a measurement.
{"formula": "C2H6MgO6", "space_group": "Pbca", "property": "orbital make-up of the electronic states", "method": {"name": "r²SCAN+rVV10, with Löwdin's projections of the states", "program": "our DFT code", "known_error": "In our tests on 61 crystals, our DFT code and VASP agreed within 0.05 eV on a centre and 1 point on a share nine times in ten, but another choice of orbitals often changes a share by 10 to 60% of itself, and typically moves a centre by 0.1 eV, or by 0.3 for an early metal's d and 0.7 for a metal's p."}, "notes": ["Our DFT code projects the states on free atoms' orbitals, made orthogonal by Löwdin's method, and our own script averages over energy, so counts and shares are approximate.", "A shell's centre is the mean energy of the middle 80% of its filled states, over all its element's atoms, and its marks are the means around their 10% and 90% points. Its count includes its share of the bonds, so a formally empty shell has one too.", "What a shell has below the lowest energy that is counted, as in the 2s bands of N, O and F, is left out, so its count can be short.", "Energies are from the valence-band top, and states are counted down to −12 eV. A shell may have gaps between its marks, so its centre is a mean and needn't be a level. Weight in a distant band can pull a mark far out, and the centre too.", "The shares of the highest filled and the lowest empty state are means over any states that are degenerate with them. Those within 0.3 eV can differ, since a flatter band nearby can outweigh that state.", "The rest of the states lies in shells that aren't named, such as most elements' outer s, or in no orbital, as between the atoms. Most metals' empty p shells aren't projected on, so their neighbours' counts and shares take in part of that weight.", "The remaining notes are on the crystal's structure and ground state.", "The gap in r²SCAN+rVV10 is typically 20 to 30% too narrow, by our tests."], "structure": {"cell": {"a": 7.104, "b": 8.652, "c": 8.446}, "sites": [["Mg", "4a", 0, 0, 0], ["H", "8c", 0.0829, 0.1703, 0.314], ["H", "8c", 0.1409, 0.0054, 0.6218], ["H", "8c", 0.1506, 0.6179, 0.9834], ["C", "8c", 0.0206, 0.2414, 0.7358], ["O", "8c", 0.0191, 0.1032, 0.7826], ["O", "8c", 0.0429, 0.7167, 0.3963], ["O", "8c", 0.2158, 0.5297, 0.032]], "relaxed_in": "r²SCAN+rVV10", "starting_structure": "a calculated one from the Materials Project"}, "values": {"filled_shells": {"H 1s": {"electrons_per_atom": 0.5, "centre_eV": -5.81, "lower_mark_eV": -8.7, "upper_mark_eV": -0.4}, "C 2p": {"electrons_per_atom": 1.9, "centre_eV": -5.47, "lower_mark_eV": -8.5, "upper_mark_eV": -3.4}, "O 2p": {"electrons_per_atom": 4.9, "centre_eV": -2.94, "lower_mark_eV": -7.0, "upper_mark_eV": -0.4}}, "shares_within_0.3_eV_of_the_valence_band_top_percent": {"O 2p": 85, "H 1s": 10, "C 2p": 2, "the rest": 3}, "shares_within_0.3_eV_of_the_conduction_band_bottom_percent": {"C 2p": 54, "O 2p": 36, "H 1s": 3, "the rest": 7}, "shares_of_the_highest_filled_state_percent": {"O 2p": 86, "H 1s": 9, "C 2p": 3, "the rest": 3}, "shares_of_the_lowest_empty_state_percent": {"C 2p": 53, "O 2p": 37, "H 1s": 3, "the rest": 7}}, "ground_state": {"method": "r²SCAN+rVV10", "program": "our DFT code", "energy_above_hull_meV_per_atom": 76, "magnetic_order": "none"}, "run_times": {"this_property": ["Our DFT code, r²SCAN+rVV10 single point with density of states (60 atoms, 36 k-points, 392-point k-mesh for the density of states): 60 s on 16 vCPUs (AMD EPYC)."]}}